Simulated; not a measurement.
{"compound": "Lu(C9H15O2)3(phen)", "formula": "C39H53LuN2O6", "g_per_mol": 820.8, "ligands_with_charges_guessed_from_their_bond_lengths": {"C9H15O2": "CC(C)C(=O)C=C([O-])C(C)C, bound by 2 O in the start", "phen": "c1cnc2c(c1)ccc1cccnc12, bound by 2 N in the start"}, "crystal": "This packing is hypothetical. The start is the measured structure of Dy(C9H15O2)3(phen) (at 293 K, Shi et al., 2017, doi:10.1039/C7RA09711E; COD 7229401), with its Dy replaced by Lu. A real crystal of the compound, if there is one, may pack or join in another way, which would probably make it less volatile. As it's used here, it's in P2_1/c and is made of molecules, with 4 C39H53LuN2O6 in a primitive cell.", "method": "Plane-wave PAW DFT in VASP 6.6.1, at 520 eV, without spin–orbit coupling. rev-vdW-DF2 relaxed the crystal, with its cell and in its starting symmetry unless a mode at Γ proved clearly unstable, and the free molecule. r²SCAN-D4, r²SCAN+rVV10 and, in all but the dearest crystals, PBE0-D4 are single points on those structures. The compound is taken to stay this crystal and to evaporate whole: melting, other crystal forms, the loss of a ligand and decomposition weren't calculated, so a value doesn't show that it can be sublimed. Each molecule is in a cube that keeps it over 9 Å from its images, with a dipole correction. The crystal's k-mesh is 2×2×1 for its energies, in a primitive cell of 12.6×12.9×23.8 Å, and repeats over at least 10.5 Å for its relaxation. This crystal has no PBE0-D4, as it would probably have taken over 10 hours on the one machine of 32 CPUs that a run has. No larger or smaller molecule was tried in the vapour. Its vibrations weren't calculated, so it has no vapour pressure, and the crystal's stability is untested.", "known_errors": ["In a check against measurements, rev-vdW-DF2 met our marks for enthalpies and temperatures, but missed our mark for changes between like compounds. They're mostly halides, carbonyls, cyclopentadienyls and β-diketonates, with no amide or alkoxide. Some vibrations, single points and gases' shapes were redone after its first scores.", "On 69 measured crystals the enthalpy's mean error was 13% in rev-vdW-DF2, 13% in r²SCAN-D4, 19% in r²SCAN+rVV10 and 11% in PBE0-D4, with biases of +8%, +3%, +17% and +3%. Part of that is the measurements', as two of one compound differ by 13% on average, in the 39 that have several. In rev-vdW-DF2 the change between 92 like pairs was off by 14 kJ/mol (81% of its mean size), with the right sign in 40 of the 53 changes of 10 kJ/mol or more.", "On 29, the kelvins at which a measured pressure is reached were off by 8%, 12%, 8% and 12%, in that order of methods, and the pressures by a mean 1.0, 1.6, 1.0 and 1.7 powers of ten. For the 16 metal-organics, hypothetical packings included, log10 of the calculated pressure over the measured one averaged +1.2, +1.9, +0.1 and +2.4, and 9 M(acac)3's entropies of sublimation were 12 to 20% too high, which r²SCAN+rVV10's high enthalpies offset.", "Hypothetical packings were off by 24% in 25 enthalpies and 15% in 6 temperatures, in rev-vdW-DF2. The worst temperature, ZrBr4's, was off by -44%.", "A second DFT program, our DFT code, repeated 44 early crystals' static energies on the same structures. It differed by a mean 1.5% in r²SCAN+rVV10, but was always lower in rev-vdW-DF2: by 4 to 7% for compounds with carbon, and by up to 18% for halides.", "In small crystals, 680 eV (six tested) or finer grids (five) moved the static energies by 0.6% at most. Another 3 Å on the least vacuum and the mesh's least repeat (eleven) moved them by up to 0.3%, or 2% in SbI3. A larger cell for the vibrations moved six crystals' entropies by up to 1.6%, and their lowest optical modes by up to 7%, but in 39 whose first cell had forces of over 0.04 eV/Å it moved the entropy by up to 6%, and in 17 of those a low mode by 10 to 58%. ", "For a random 30 early molecules of over 35 atoms, a longer search of the gas's shapes, from another seed, gained at most 0.6 kJ/mol (0.3% of the static energy). "], "spin": {"net_unpaired_electrons": "0", "about": "No other spin of the crystal's own molecule was calculated. The 4f shell of Lu is held in the core, and isn't counted."}, "sublimation": [{"change": "Lu(C9H15O2)3(phen), crystal → Lu(C9H15O2)3(phen), gas", "static_energy_kJ_per_mol": {"rev-vdW-DF2": 197.7, "r²SCAN-D4": 176.4, "r²SCAN+rVV10": 206.3, "range": "29.9 kJ/mol, 15% of their mean size"}, "enthalpy_at_298_K_kJ_per_mol_guessed_as_2RT_less": {"rev-vdW-DF2": 192.8, "r²SCAN-D4": 171.4, "r²SCAN+rVV10": 201.4, "range": "30.0 kJ/mol, 16% of their mean size"}}], "parts_of_the_first_static_energy_kJ_per_mol": {"parting_the_rigid_molecules_in_rev-vdW-DF2": 223.1, "their_relaxing_in_the_gas_in_rev-vdW-DF2": -25.4, "the_D4_term_of_r²SCAN-D4": 130.0}, "in_rev-vdW-DF2": {"mean_bonds_Å": {"relaxed_crystal": {"Lu–O": 2.259, "Lu–N": 2.504}, "gas": {"Lu–O": 2.252, "Lu–N": 2.518}}, "crystal": {"density_g_per_cm3": 1.453, "short_contacts_between_molecules_Å": {"C···H": 2.59, "O···H": 2.41, "C···C": 3.28}, "space_group": "P2_1/c", "hall_symbol": "-P 2ybc", "cell_Å_and_degrees": [12.577, 23.758, 15.929, 90.0, 127.945, 90.0], "fractional_sites": "Lu 0.0023 0.8692 0.1887; O 0.0366 0.9619 0.1913; O 0.8036 0.9038 0.0482; O 0.9157 0.8974 0.2708; O 0.1856 0.8806 0.3609; O 0.1198 0.7859 0.2366; O 0.8584 0.8010 0.1563; N 0.9527 0.8238 0.0264; N 0.1797 0.8832 0.1647; C 0.1677 0.7710 0.9558; C 0.2781 0.8048 0.0195; C 0.9333 0.7452 0.8857; C 0.3983 0.8799 0.1591; C 0.8253 0.7558 0.8858; C 0.3981 0.9159 0.2272; C 0.8210 0.0033 0.0681; C 0.1036 0.9279 0.4426; C 0.9574 0.7131 0.1709; C 0.0532 0.7766 0.9546; C 0.2859 0.8445 0.0908; C 0.8392 0.7955 0.9574; C 0.2869 0.9159 0.2281; C 0.0576 0.8155 0.0241; C 0.1771 0.8487 0.0956; C 0.9613 0.0054 0.1487; C 0.7498 0.9527 0.0213; C 0.9650 0.9220 0.3591; C 0.2056 0.9052 0.4410; C 0.0874 0.7339 0.2161; C 0.8507 0.7475 0.1464; C 0.1165 0.0693 0.1470; C 0.1268 0.0634 0.3101; C 0.5628 0.9235 0.8336; C 0.5250 0.9270 0.9717; C 0.7832 0.8958 0.3724; C 0.7717 0.9879 0.2880; C 0.4098 0.8496 0.5801; C 0.4370 0.9447 0.5254; C 0.1567 0.6543 0.1522; C 0.3322 0.7216 0.2931; C 0.6503 0.6901 0.0000; C 0.6208 0.7646 0.0972; C 0.0341 0.0618 0.1881; C 0.5979 0.9543 0.9323; C 0.8646 0.9445 0.3746; C 0.3508 0.9088 0.5427; C 0.1986 0.6919 0.2466; C 0.7164 0.7207 0.1066; H 0.1641 0.7396 0.9039; H 0.3638 0.8016 0.0182; H 0.9269 0.7134 0.8330; H 0.4839 0.8783 0.1573; H 0.7302 0.7332 0.8328; H 0.4829 0.9441 0.2807; H 0.7655 0.0430 0.0376; H 0.1337 0.9480 0.5158; H 0.9409 0.6678 0.1601; H 0.7564 0.8047 0.9603; H 0.2838 0.9430 0.2820; H 0.0526 0.0676 0.0594; H 0.1699 0.1100 0.1732; H 0.1919 0.0354 0.1786; H 0.0691 0.0618 0.3413; H 0.1890 0.1017 0.3401; H 0.1942 0.0266 0.3421; H 0.6050 0.9451 0.7988; H 0.4526 0.9208 0.7726; H 0.6035 0.8804 0.8547; H 0.5462 0.9496 0.0409; H 0.5597 0.8832 0.9961; H 0.4149 0.9271 0.9083; H 0.8491 0.8648 0.4355; H 0.7273 0.8740 0.2950; H 0.7106 0.9115 0.3840; H 0.7191 0.9686 0.2088; H 0.8285 0.0245 0.2916; H 0.6959 0.0033 0.2964; H 0.3562 0.8247 0.6019; H 0.5174 0.8515 0.6498; H 0.4004 0.8276 0.5150; H 0.5411 0.9480 0.6000; H 0.3959 0.9876 0.4988; H 0.4416 0.9254 0.4648; H 0.0652 0.6297 0.1211; H 0.2381 0.6244 0.1767; H 0.1373 0.6798 0.0862; H 0.3619 0.7496 0.3593; H 0.3239 0.7478 0.2321; H 0.4126 0.6903 0.3218; H 0.7172 0.6580 0.0052; H 0.6240 0.7203 0.9372; H 0.5562 0.6692 0.9741; H 0.6707 0.7905 0.1694; H 0.5326 0.7438 0.0822; H 0.5860 0.7936 0.0309; H 0.9584 0.0959 0.1555; H 0.5663 0.9987 0.9118; H 0.9220 0.9649 0.4535; H 0.3489 0.9293 0.6038; H 0.2120 0.6643 0.3088; H 0.7397 0.6888 0.1667"}, "gas": {"Lu(C9H15O2)3(phen)": {"search": "The learned potential OrbMol-v2 relaxed 40 shaken starts, with any groups turned, and no other isomer tried. DFT relaxed the shape that it has in the crystal's start, and the potential's lowest. The second ended lower, by 0.4 kJ/mol.", "ligand_atoms_at_bonding_distance": "Lu has 2 N and 6 O", "dipole_D": 6.17, "structure_Å": "Lu 0.164 -0.188 0.066; O -0.969 -0.944 1.872; O -1.055 -1.903 -0.713; O 1.472 -1.908 0.629; O 1.438 0.629 1.720; O 0.917 1.831 -0.698; O 1.263 -0.650 -1.838; N -1.490 0.701 -1.626; N -1.362 1.617 0.909; C -3.733 3.661 -1.875; C -3.672 4.122 -0.591; C -3.042 1.970 -3.585; C -2.788 3.883 1.737; C -2.314 0.833 -3.880; C -2.003 3.172 2.624; C -1.757 -3.089 1.223; C 2.791 -1.181 2.464; C 1.983 1.410 -2.779; C -3.008 2.492 -2.274; C -2.880 3.452 0.396; C -1.549 0.226 -2.866; C -1.305 2.038 2.167; C -2.206 1.809 -1.322; C -2.139 2.297 0.032; C -1.498 -2.070 2.160; C -1.540 -2.947 -0.160; C 2.340 -2.139 1.534; C 2.337 0.148 2.494; C 1.503 2.246 -1.751; C 1.868 0.008 -2.752; C -3.079 -1.340 3.945; C -0.707 -1.984 4.541; C -2.886 -3.623 -2.168; C -0.604 -4.631 -1.738; C 3.390 -3.986 0.199; C 1.805 -4.510 2.099; C 3.862 2.105 2.686; C 1.915 1.882 4.278; C 0.289 4.406 -2.060; C 2.376 4.318 -0.637; C 1.393 -1.575 -4.636; C 3.512 -1.798 -3.277; C -1.898 -2.268 3.618; C -1.895 -4.096 -1.098; C 2.898 -3.558 1.587; C 2.978 1.126 3.474; C 1.670 3.758 -1.877; C 2.490 -0.820 -3.872; H -4.341 4.178 -2.623; H -4.230 5.014 -0.294; H -3.643 2.469 -4.349; H -3.339 4.771 2.057; H -2.320 0.400 -4.881; H -1.912 3.474 3.669; H -2.199 -4.019 1.583; H 3.558 -1.480 3.181; H 2.506 1.870 -3.619; H -0.965 -0.677 -3.054; H -0.672 1.450 2.832; H -3.948 -1.554 3.303; H -3.387 -1.458 4.996; H -2.786 -0.290 3.784; H 0.138 -2.657 4.328; H -0.996 -2.111 5.596; H -0.354 -0.952 4.394; H -3.817 -3.246 -1.716; H -3.143 -4.449 -2.850; H -2.441 -2.809 -2.760; H 0.087 -5.026 -0.977; H -0.087 -3.818 -2.272; H -0.831 -5.438 -2.452; H 4.189 -3.321 -0.165; H 2.559 -3.943 -0.521; H 3.781 -5.015 0.228; H 0.918 -4.451 1.450; H 1.493 -4.250 3.123; H 2.172 -5.549 2.106; H 4.655 1.574 2.137; H 4.337 2.832 3.364; H 3.249 2.655 1.956; H 2.391 2.553 5.011; H 1.254 1.190 4.825; H 1.297 2.494 3.603; H -0.230 4.007 -2.947; H 0.385 5.497 -2.177; H -0.338 4.208 -1.176; H 3.381 3.884 -0.518; H 1.793 4.076 0.265; H 2.478 5.413 -0.709; H 0.676 -0.880 -5.103; H 0.843 -2.235 -3.947; H 1.833 -2.196 -5.431; H 4.316 -1.264 -2.748; H 3.968 -2.412 -4.070; H 3.015 -2.464 -2.556; H -2.222 -3.315 3.750; H -2.363 -4.899 -0.503; H 3.744 -3.571 2.296; H 3.612 0.549 4.168; H 2.281 3.966 -2.772; H 3.003 -0.133 -4.566"}}}, "run_times": ["r²SCAN single point on a molecule, to choose its spin, in VASP (101 atoms): 177 s on 32 vCPUs (AMD EPYC).", "rev-vdW-DF2 relaxation of a crystal and its cell in VASP (404 atoms): 6,816 s on 32 vCPUs (AMD EPYC).", "single points on a crystal, up to r²SCAN+rVV10, in VASP (404 atoms): 9,437 s on 32 vCPUs (AMD EPYC).", "rev-vdW-DF2 single point on a molecule in its crystal's shape, in VASP (101 atoms): 386 s on 32 vCPUs (AMD EPYC).", "a search of a molecule's shapes, with the learned potential OrbMol-v2 (101 atoms): 818 s on 8 vCPUs (AMD EPYC).", "rev-vdW-DF2 relaxation of a molecule in VASP, 2 runs (101 atoms): 1,754 to 5,935 s each on 32 vCPUs (AMD EPYC).", "single points on a molecule, up to r²SCAN+rVV10, in VASP (101 atoms): 2,488 s on 32 vCPUs (AMD EPYC).", "single points on a molecule, up to PBE0, in VASP (101 atoms): 1,590 s on 32 vCPUs (AMD EPYC)."]}